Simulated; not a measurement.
{"formula": "CrSnS3", "space_group": "P2_1/m", "property": "one free layer's structure and bands, and the energy to peel it off the crystal", "method": {"name": "r²SCAN+rVV10, with HSE06 for the gap that is marked so", "program": "dft", "known_error": "Layers with moments or a Hubbard U are all but untested against measurement, and in our tests of r²SCAN+rVV10 on others its exfoliation energies lay within the wide scatter of measurements for three crystals and 35% under the one measurement for a fourth, the gaps of 11 monolayers were on average a fifth narrower than tunnelling spectra give on a substrate (which itself narrows them), and the ionisation energies of three dichalcogenides were within 0.15 eV of the usual values on a substrate, so that with the narrow gaps their affinities came out 0.4 to 0.6 eV too large, while wide-gap BN's ionisation energy was 1.5 eV too small. Those tests were all without HSE06."}, "notes": ["X lies along the layer's a, and Y along its b.", "The layer's other figures leave out spin–orbit coupling.", "The free layer keeps the order of spins that it has within the crystal, and no other was tried.", "The shortest contact between the crystal's layers is S–S.", "The layer was relaxed with about 14 Å of vacuum between its images, keeping its symmetry, and wasn't tested for distortions or unstable vibrations. Its cell is converged to about 0.3% by its stress, with any steps made between relaxations in fixed cells.", "The space group and the ground state are the bulk crystal's, as are the sizes of the errors in the later notes, though their warnings about the method hold for the layer too.", "The remaining notes are on the crystal's structure and ground state.", "r²SCAN+rVV10 can give a metal moments that are too large, or that the real one lacks, and can choose the wrong order."], "caution": "Some of these results are doubtful; see the notes after them.", "values": {"exfoliation_energy_meV_per_Å2": 18.9, "exfoliation_energy_meV_per_atom": 44, "layer_band_gap_eV": 0.17, "layer_gap_is_direct": false, "layer_least_direct_gap_eV": 0.86, "layer_valence_top_at": "a point 0.8 of the way from Γ to Y", "layer_conduction_bottom_at": "S", "layer_band_gap_hse06_eV": 0.29, "layer_band_gap_with_spin_orbit_eV": 0.17, "layer_ionisation_energy_eV": 5.63, "layer_electron_affinity_eV": 5.47, "layer_magnetic_order": "antiferromagnetic", "layer_thickness_between_outermost_nuclei_Å": 5.93, "layer_strain_when_freed_percent": {"least": -0.3, "greatest": -0.1}, "layer_spacing_in_the_crystal_Å": 8.72, "shortest_contact_between_layers_Å": 3.68}, "structure": {"free_layer": {"layer_group_in_its_standard_setting": "p2_1/m11", "cell": {"a": 3.632, "b": 6.405, "gamma": 90.0}, "columns": ["element", "x", "y", "height_Å", "moment_within_its_sphere_μB"], "atoms": [["Cr", 0.25, 0.9286, -1.464, 2.82], ["Cr", 0.75, 0.0714, 1.464, -2.82], ["Sn", 0.75, 0.4325, -1.791, -0.08], ["Sn", 0.25, 0.5675, 1.791, 0.08], ["S", 0.25, 0.6316, -2.963, -0.09], ["S", 0.75, 0.0726, -2.749, -0.12], ["S", 0.75, 0.7725, -0.087, -0.03], ["S", 0.25, 0.2275, 0.087, 0.03], ["S", 0.25, 0.9274, 2.749, 0.12], ["S", 0.75, 0.3684, 2.963, 0.09]], "relaxed_in": "r²SCAN+rVV10"}, "bulk_crystal": {"cell": {"a": 6.424, "b": 3.635, "c": 8.727, "beta": 91.22}, "sites": [["Cr", "2e", 0.0759, 0.25, 0.1663], ["Sn", "2e", 0.4256, 0.25, 0.794], ["S", "2e", 0.0618, 0.25, 0.6862], ["S", "2e", 0.3759, 0.25, 0.338], ["S", "2e", 0.7718, 0.25, 0.9905]], "relaxed_in": "r²SCAN+rVV10", "starting_structure": "a calculated one from the Alexandria database"}}, "ground_state": {"method": "r²SCAN+rVV10", "program": "dft", "energy_above_hull_meV_per_atom": 76, "magnetic_order": "antiferromagnetic"}, "notes_on_the_results": {"notes": ["Where the edges lie is less sure than the gap, since other valleys may come close.", "In HSE06, by the DFT code, at the same positions and without spin–orbit coupling, the layer's gap is 0.29 eV. The crystal's gap in HSE06 is 0.15 eV.", "In the DFT code's r²SCAN+rVV10, the layer's gap is 0.17 eV with spin–orbit coupling and 0.17 eV without. The run with the coupling was started with the spins along the layer's normal.", "r²SCAN can give a metal moments that the real one lacks, so the layer's may be false, and so may the gap that it has with them.", "The remaining notes are on the crystal's structure and ground state.", "The ground state's bands, in r²SCAN+rVV10, touch or overlap only slightly, and that functional can close a real gap."]}, "run_times": {"this_property": ["r²SCAN+rVV10 single point, 10 runs (spin-polarised): from 8 s (10 atoms, 45 k-points, cell with vacuum) to 1.8 min (20 atoms, 540 k-points) on 16 vCPUs, summing to 11 min.", "r²SCAN+rVV10 relaxation in a fixed cell, 4 runs (10 atoms, 135 k-points, spin-polarised, cell with vacuum): from 14 s (5 steps) to 22 s (4 steps) on 16 vCPUs (AMD EPYC), summing to 69 s.", "r²SCAN+rVV10 single point with band energies, 5 runs (10 atoms, spin-polarised, cell with vacuum): from 6 s (24 k-points, bands at 16 k-points) to 31 s (45 k-points, bands at 42 k-points) on 16 vCPUs, summing to 99 s.", "HSE06 single point with band energies, 2 runs (10 atoms, 18 k-points, bands at 7 k-points, spin-polarised, cell with vacuum): 24 to 32 s each on 16 vCPUs (AMD EPYC).", "HSE06 single point with band energies, 2 runs (20 atoms, 50 k-points, bands at 7 k-points, spin-polarised): 55 s to 3.3 min each on 32 vCPUs.", "PBEsol+U single point, 12 runs (8 k-points, spin-polarised): from 7 s (10 atoms, cell with vacuum) to 17 s (20 atoms) on 4 vCPUs, summing to 2.4 min.", "PBEsol+U search for the lowest filling of the orbitals, 2 runs (8 k-points, spin-polarised, light settings): 9 s (10 atoms, cell with vacuum) and 34 s (20 atoms) on 4 vCPUs.", "r²SCAN+rVV10+SOC single point with band energies (10 atoms, 24 k-points, bands at 16 k-points, cell with vacuum): 22 s on 16 vCPUs (Intel Xeon).", "Together these used 6.4 vCPU-hours."]}}